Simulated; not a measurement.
{"formula": "Rb2SiO3", "space_group": "P2_1/c", "property": "refractive index and optical absorption", "method": {"name": "r²SCAN by independent particles, moved to HSE06's gap, without excitons, local fields, phonons or spin–orbit coupling", "program": "dft", "known_error": "In our tests on 54 crystals with direct gaps over 1.2 eV, it missed the refractive index measured below the gap by 3% on average, while Abbe numbers were about a quarter too high, and absorption near the edge was often only half the measured."}, "notes": ["The remaining notes are on the crystal's structure and ground state.", "The gap in r²SCAN is typically 20 to 30% too narrow, by our tests."], "values": {"refractive_index_at_long_wavelengths": 1.57, "electronic_permittivity": 2.45, "refractive_index_at_589_nm": 1.58, "birefringence_at_long_wavelengths": 0.009, "birefringence_at_589_nm": 0.009, "abbe_number": 62, "onset_of_direct_absorption_at_1_per_μm_eV": 6.01, "onset_above_band_gap_eV": 0.83, "onset_of_direct_absorption_at_10_per_μm_eV": 7.06, "direct_absorption_at_589_nm_per_μm": 0, "efficiency_of_an_ideal_solar_cell_0.5_μm_thick_by_direct_absorption_percent": 0.0}, "structure": {"cell": {"a": 6.528, "b": 13.294, "c": 16.369, "beta": 107.73}, "sites": [["Rb", "4e", 0.006, 0.1105, 0.4167], ["Rb", "4e", 0.1091, 0.1205, 0.8629], ["Rb", "4e", 0.1273, 0.6937, 0.3038], ["Rb", "4e", 0.2787, 0.5858, 0.5302], ["Rb", "4e", 0.3457, 0.5106, 0.7801], ["Rb", "4e", 0.4385, 0.6528, 0.9937], ["Si", "4e", 0.1681, 0.1271, 0.6356], ["Si", "4e", 0.2715, 0.1522, 0.1045], ["Si", "4e", 0.4563, 0.2447, 0.2834], ["O", "4e", 0.0598, 0.5938, 0.8552], ["O", "4e", 0.1061, 0.0652, 0.1113], ["O", "4e", 0.1341, 0.2391, 0.5853], ["O", "4e", 0.2785, 0.0511, 0.5855], ["O", "4e", 0.2981, 0.7305, 0.6643], ["O", "4e", 0.3086, 0.1969, 0.336], ["O", "4e", 0.3355, 0.1505, 0.7342], ["O", "4e", 0.3982, 0.1344, 0.036], ["O", "4e", 0.4534, 0.1695, 0.2009]], "relaxed_in": "r²SCAN", "starting_structure": "a measured one from the Crystallography Open Database"}, "ground_state": {"method": "r²SCAN", "program": "dft", "energy_above_hull_meV_per_atom": 0, "magnetic_order": "none"}, "notes_on_the_results": {"notes": ["Every transition is moved up by 0.98 eV, which makes the least direct gap 5.19 eV, as in HSE06. That is also its band gap, to within 0.02 eV.", "The transition across r²SCAN's least direct gap, at Γ, is forbidden or nearly so: its Kane energy 2|p|²/m is under 0.01 eV. The first transition at that point whose mean Kane energy is 1 eV or more lies 0.91 eV higher.", "Direct absorption that is under 1 per μm, but can still matter in a thick piece, begins at the least direct gap of 5.19 eV.", "Some polarisation reaches 1 per μm at 5.76 eV, and at 6.08 eV all of them do, a spread of 0.32 eV. The first polarisation lies at 21° from a and the last at 46° from c, 82° apart.", "Up to 12 eV, the mean ε₂, smoothed by 0.1 eV, has peaks of 1.6 at 8.7 eV and 1.8 at 10.0 eV.", "The onsets share the error of HSE06's gap. In our tests on crystals other than halides to which it gave 4 to 6 eV, HSE06 missed 14 measured band gaps by 0.4 eV on average, nearly always too narrow, and 28 edges of absorption by as much, either way."]}, "run_times": {"this_property": ["HSE06 single point with band energies (72 atoms, 4 k-points, bands at 6 k-points): 66 s on 32 vCPUs (Intel Xeon).", "r²SCAN single point with independent-particle optics (72 atoms, 16 k-points, 8-point k-mesh for the optics, 502 bands, k·p interpolation between the k-points): 73 s on 16 vCPUs (AMD EPYC).", "r²SCAN single point with independent-particle optics (72 atoms, 16 k-points, 1 k-point for the optics, 140 empty bands): 71 s on 16 vCPUs (Intel Xeon).", "Together these used 74 vCPU-minutes."]}}